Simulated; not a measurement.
{"material": "ZrN on BAs(110)", "family": "semiconductors under one contact", "design": {"semiconductor": "BAs", "face": "(110)", "contact": "ZrN"}, "name": "ZrN on BAs(110)", "semiconductor": "BAs", "semiconductor_face": "(110)", "contact": "ZrN", "contact_structure": "rock salt", "contact_space_group": "Fm-3m", "spin": "none, so any magnetic order is left out", "terminating_element": null, "segregated_element": null, "method": "Periodic cells of alternating semiconductor and contact, each with two interfaces and its own orientation of the contact, which takes the strain. The learned potential PET-MAD chose each cell's endings and arrangement. Our DFT code then relaxed all but the semiconductor's middle in r²SCAN (PAW, 480 eV). A barrier joins r²SCAN's Fermi level to the bulk's HSE06 band edges through the electrostatic potential in that middle, with spin–orbit coupling in the valence edge. It and the interface energy are means of the cell's two interfaces. The interface energy is against the bulk semiconductor and the strained contact, whose strain energy is the learned potential's, at the chemical potentials given, which are in the middle of any range that is left free, and against the pure element for any added atoms. That with no reservoir has each cell at the potentials that favour it least, of those that the two crystals allow. A relaxation has settled once its forces are under 0.12 eV/Å and the next step promises under 0.03 eV, or once they are under 0.35 eV/Å and two steps have gained under 0.03 eV.", "check_against_measurements": {"summary": "The calculated electron barriers were compared with 84 published values, for cleanly laid metals and a few silicides on 16 semiconductors, and their difference between two semiconductors under one contact was 0.42 eV off (root mean square), or 0.38 eV without two partly finished cases. Diamond, SiC, GaN and ZnO were then set aside, as their barriers had been 0.6 to 1.2 eV off in separate checks of changing the contact, and on the other eleven it was 0.30 eV off, against 0.58 eV for predicting none, with barriers that were 0.16 eV too low on average, and nearly 0.4 eV on ZnS, ZnTe and CdTe. The difference between two contacts on one III–V crystal was worse than predicting none, and so was that between two nitrides or other such compounds on Si or Ge. On Ge, counting a later comparison, six of the seven contacts that were calculated under 0.35 eV measure 0.49 to 0.60. The ordered alloys, InAs, GaSb, AlSb, AlP, BP, BAs, BeTe, CdSe, the polar faces of CdS, compound contacts on any of these but Si and Ge, hole barriers, interface energies and the effect of changing the face are unchecked.", "properties": {"electron barrier": {"bar": "missed, with an error in a change of 0.42 eV, against a bar of 0.40 and 1.50 for predicting no change, once two partly finished cases are counted", "least_change_taken_as_resolved": "0.45 eV"}}, "failed": {"a barrier's change between two contacts on one III–V crystal": "an error in a change of 0.22 eV, against a bar of 0.40 and 0.17 for predicting no change", "a barrier's change between two nitrides or other such compounds on Si or Ge": "an error in a change of 0.36 eV, against a bar of 0.40 and 0.26 for predicting no change"}}, "notes": ["arsenic's chemical potential is against its layers as r²SCAN relaxed them, which lie much further apart than in grey arsenic", "every interface is clean and at 0 K; the search lets the outer 3 to 4 Å of each crystal mix, which for a reactive metal can take up most or all of the contact, as that may be only 11 Å thick", "the search is short and can miss the lowest arrangement, and the barriers have no image lowering or band bending", "the k-mesh is shifted to leave out the zone's centre, so states at a band's very edge aren't sampled; a negative barrier means that the Fermi level lies in the band, and its size is rough", "VASP supplied the band edges' small steps from the k-mesh to the true extrema, and the spin–orbit shift"], "caution": "Some of these results are doubtful; see the notes after them.", "electron_barrier_eV": 1.37, "hole_barrier_eV": 0.39, "hse06_band_gap_eV": 1.76, "interface_energy_J_per_m2": 1.59, "interface_energy_with_no_reservoir_J_per_m2": 1.63, "values_are": "means over the cells", "cells_without_a_result": 0, "barrier_standard_error_eV": 0.25, "barrier_standard_error_is": "from these cells' scatter", "chemical_potentials_against_the_elements_eV": {"B": -0.1, "As": -0.1, "Zr": -1.94, "N": -1.94}, "cells": [{"contact_face": "(110)", "contact_strains_percent": [4.4, 4.4], "area_angstrom2": 32.4, "formula": "As22B22N16Zr16", "electron_barrier_eV": 1.11, "hole_barrier_eV": 0.65, "interface_energy_J_per_m2": 1.36, "k_mesh": [6, 6, 1], "largest_force_eV_per_angstrom": 0.105, "relaxation_settled": true, "thickest_mixed_layer_angstrom": 0.0, "contact_atoms": 32, "contact_atoms_over_3.6_angstrom_from_the_semiconductors": 16, "structure_from_the_learned_potential": {"lattice_angstrom": [[3.384, 4.786, 0.0], [-3.384, 4.786, 0.0], [1.678, 2.397, 31.434]], "species": ["Zr", "Zr", "N", "N", "N", "N", "Zr", "Zr", "Zr", "Zr", "N", "N", "B", "B", "As", "As", "As", "As", "B", "B", "B", "As", "B", "As", "B", "As", "B", "As", "B", "As", "B", "As", "B", "As", "B", "As", "B", "As", "B", "As", "B", "As", "B", "As", "B", "As", "B", "As", "B", "B", "As", "As", "As", "As", "B", "B", "N", "N", "Zr", "Zr", "Zr", "Zr", "N", "N", "N", "N", "Zr", "Zr", "N", "N", "Zr", "Zr", "N", "N", "Zr", "Zr"], "cartesian_positions_angstrom": [[0.006, 6.738, -13.358], [0.006, 1.952, -13.358], [0.009, 4.349, -13.328], [0.009, 9.135, -13.328], [1.699, 6.748, -11.759], [-1.685, 6.748, -11.759], [1.696, 4.336, -11.731], [-1.689, 4.336, -11.731], [0.003, 6.779, -10.301], [0.003, 1.992, -10.301], [0.004, 9.035, -10.123], [0.004, 4.248, -10.123], [0.008, 9.486, -8.672], [0.009, 4.7, -8.672], [1.698, 5.971, -8.319], [-1.686, 5.971, -8.319], [0.003, 8.359, -6.823], [0.002, 3.574, -6.822], [-1.689, 2.394, -6.701], [1.694, 2.395, -6.702], [-3.383, 4.792, -5.11], [-1.691, 5.986, -5.046], [0.001, 4.794, -5.108], [1.695, 5.985, -5.045], [-1.692, 7.18, -3.384], [0.0, 8.376, -3.384], [-1.692, 2.393, -3.384], [0.0, 3.59, -3.384], [-3.384, 4.786, -1.692], [-1.692, 5.983, -1.692], [0.0, 4.786, -1.692], [1.692, 5.983, -1.692], [1.692, 2.393, 0.0], [0.0, 8.376, 0.0], [-1.692, 2.393, 0.0], [0.0, 3.59, 0.0], [-3.384, 4.786, 1.692], [-1.692, 5.983, 1.692], [0.0, 4.786, 1.692], [1.692, 5.983, 1.692], [-1.692, 7.18, 3.384], [0.0, 8.376, 3.384], [-1.692, 2.393, 3.384], [0.0, 3.59, 3.384], [-3.387, 4.791, 5.109], [-1.695, 5.984, 5.045], [-0.002, 4.792, 5.108], [1.69, 5.985, 5.046], [-1.695, 2.392, 6.704], [1.689, 2.392, 6.702], [-0.002, 3.572, 6.821], [-0.003, 8.358, 6.822], [1.689, 5.969, 8.32], [-1.696, 5.97, 8.32], [-0.002, 4.697, 8.674], [-0.001, 9.484, 8.674], [-0.002, 4.251, 10.125], [-0.003, 9.038, 10.125], [-0.005, 6.783, 10.301], [-0.005, 1.997, 10.301], [1.687, 4.338, 11.736], [-1.697, 4.338, 11.736], [-1.696, 6.75, 11.759], [1.688, 6.75, 11.759], [-0.003, 4.352, 13.331], [-0.003, 9.138, 13.331], [-0.006, 6.742, 13.36], [-0.006, 1.956, 13.36], [1.688, 6.741, 14.943], [-1.697, 6.741, 14.943], [1.686, 4.352, 14.917], [-1.699, 4.352, 14.917], [-0.005, 4.348, 16.493], [-0.005, 9.134, 16.493], [-0.007, 1.959, 16.52], [-0.007, 6.746, 16.52]]}, "structure_relaxed_in_r2scan": {"lattice_angstrom": [[3.384, 4.786, 0.0], [-3.384, 4.786, 0.0], [1.681, 2.392, 31.422]], "species": ["Zr", "Zr", "N", "N", "N", "N", "Zr", "Zr", "Zr", "Zr", "N", "N", "B", "B", "As", "As", "As", "As", "B", "B", "B", "As", "B", "As", "B", "As", "B", "As", "B", "As", "B", "As", "B", "As", "B", "As", "B", "As", "B", "As", "B", "As", "B", "As", "B", "As", "B", "As", "B", "B", "As", "As", "As", "As", "B", "B", "N", "N", "Zr", "Zr", "Zr", "Zr", "N", "N", "N", "N", "Zr", "Zr", "N", "N", "Zr", "Zr", "N", "N", "Zr", "Zr"], "cartesian_positions_angstrom": [[0.006, 6.758, -13.315], [0.006, 1.971, -13.315], [0.006, 4.37, -13.336], [0.006, 9.156, -13.336], [1.698, 6.785, -11.775], [-1.686, 6.785, -11.775], [1.698, 4.353, -11.753], [-1.687, 4.353, -11.753], [0.006, 6.787, -10.313], [0.006, 2.0, -10.313], [0.006, 9.041, -10.125], [0.006, 4.255, -10.124], [0.005, 9.492, -8.675], [0.006, 4.706, -8.675], [1.698, 5.968, -8.329], [-1.687, 5.968, -8.33], [0.003, 8.356, -6.814], [0.002, 3.569, -6.815], [-1.69, 2.388, -6.694], [1.695, 2.388, -6.695], [-3.383, 4.784, -5.101], [-1.691, 5.983, -5.048], [0.0, 4.783, -5.102], [1.693, 5.982, -5.047], [-1.692, 7.18, -3.384], [0.0, 8.376, -3.384], [-1.692, 2.393, -3.384], [0.0, 3.59, -3.384], [-3.384, 4.786, -1.692], [-1.692, 5.983, -1.692], [0.0, 4.786, -1.692], [1.692, 5.983, -1.692], [1.692, 2.393, 0.0], [0.0, 8.376, 0.0], [-1.692, 2.393, 0.0], [0.0, 3.59, 0.0], [-3.384, 4.786, 1.692], [-1.692, 5.983, 1.692], [0.0, 4.786, 1.692], [1.692, 5.983, 1.692], [-1.692, 7.18, 3.384], [0.0, 8.376, 3.384], [-1.692, 2.393, 3.384], [0.0, 3.59, 3.384], [-3.386, 4.784, 5.101], [-1.694, 5.982, 5.047], [-0.001, 4.783, 5.101], [1.69, 5.983, 5.048], [-1.695, 2.388, 6.695], [1.69, 2.387, 6.694], [-0.003, 3.569, 6.815], [-0.003, 8.356, 6.814], [1.69, 5.967, 8.33], [-1.695, 5.968, 8.329], [-0.003, 4.706, 8.675], [-0.003, 9.492, 8.675], [-0.003, 4.256, 10.125], [-0.003, 9.042, 10.125], [-0.003, 6.787, 10.314], [-0.003, 2.001, 10.314], [1.689, 4.354, 11.753], [-1.696, 4.354, 11.753], [-1.696, 6.785, 11.776], [1.688, 6.785, 11.776], [-0.005, 4.37, 13.338], [-0.005, 9.156, 13.338], [-0.005, 6.758, 13.316], [-0.005, 1.971, 13.316], [1.688, 6.744, 14.949], [-1.696, 6.744, 14.949], [1.687, 4.356, 14.892], [-1.697, 4.356, 14.892], [-0.005, 4.35, 16.475], [-0.005, 9.136, 16.475], [-0.005, 1.963, 16.531], [-0.005, 6.749, 16.531]]}}, {"contact_face": "(100)", "contact_strains_percent": [4.4, -1.6], "area_angstrom2": 64.8, "formula": "As53B46N36Zr36", "electron_barrier_eV": 1.62, "hole_barrier_eV": 0.14, "interface_energy_J_per_m2": 1.81, "k_mesh": [4, 4, 1], "largest_force_eV_per_angstrom": 0.116, "relaxation_settled": true, "thickest_mixed_layer_angstrom": 0.0, "contact_atoms": 72, "contact_atoms_over_3.6_angstrom_from_the_semiconductors": 50, "structure_from_the_learned_potential": {"lattice_angstrom": [[6.769, 0.0, 0.0], [0.0, 9.573, 0.0], [-1.637, -0.001, 37.145]], "species": ["N", "N", "N", "N", "N", "Zr", "Zr", "N", "Zr", "Zr", "Zr", "Zr", "N", "N", "N", "Zr", "Zr", "Zr", "Zr", "Zr", "N", "N", "N", "Zr", "As", "As", "As", "As", "As", "B", "As", "As", "As", "B", "B", "B", "As", "B", "As", "As", "As", "B", "B", "B", "As", "B", "As", "B", "As", "B", "As", "B", "As", "B", "As", "B", "As", "B", "As", "B", "As", "B", "As", "B", "As", "B", "As", "B", "As", "B", "As", "B", "As", "B", "As", "B", "As", "B", "As", "B", "As", "B", "As", "B", "As", "B", "As", "B", "As", "B", "As", "B", "As", "B", "As", "B", "As", "B", "As", "B", "As", "As", "B", "B", "As", "As", "As", "B", "B", "As", "B", "B", "B", "As", "B", "As", "As", "As", "B", "B", "As", "As", "As", "Zr", "Zr", "N", "Zr", "N", "N", "Zr", "Zr", "Zr", "N", "N", "N", "Zr", "Zr", "Zr", "Zr", "N", "Zr", "Zr", "N", "N", "N", "N", "N", "N", "N", "N", "N", "N", "N", "Zr", "Zr", "Zr", "Zr", "Zr", "Zr", "N", "N", "N", "N", "N", "N", "Zr", "Zr", "Zr", "Zr", "Zr", "Zr"], "cartesian_positions_angstrom": [[6.682, 1.65, -15.18], [3.291, 4.83, -15.159], [6.667, 4.833, -15.151], [3.29, 1.652, -15.15], [6.673, 8.049, -15.132], [1.558, 3.229, -15.227], [4.977, 6.447, -15.217], [3.286, 8.044, -15.115], [1.585, 6.442, -15.215], [5.023, 3.222, -15.216], [1.563, 0.075, -15.208], [5.017, 0.074, -15.199], [1.604, 3.285, -13.05], [1.653, 0.072, -13.034], [4.972, 3.202, -13.038], [3.27, 4.858, -12.946], [3.347, 1.624, -12.934], [6.66, 4.852, -12.911], [3.273, 8.01, -12.903], [6.628, 8.06, -12.882], [1.581, 6.427, -12.924], [4.961, 0.075, -12.91], [4.972, 6.449, -12.914], [0.034, 1.678, -12.387], [2.119, 2.189, -10.416], [6.212, 3.718, -10.325], [0.301, 8.844, -10.3], [3.672, 4.125, -10.268], [2.628, 8.073, -9.947], [6.694, 4.863, -8.592], [4.979, 1.114, -8.585], [1.761, 6.066, -8.483], [5.092, 6.18, -8.516], [6.716, 0.039, -8.45], [3.467, 4.928, -8.415], [3.301, 9.406, -8.386], [1.713, 1.13, -8.278], [5.058, 2.354, -6.866], [6.764, 3.619, -6.859], [3.409, 3.622, -6.804], [6.77, 8.38, -6.764], [1.681, 7.166, -6.728], [5.095, 7.181, -6.732], [1.71, 2.465, -6.749], [3.385, 8.325, -6.681], [0.001, 0.015, -5.082], [5.088, 5.979, -5.067], [-0.012, 4.763, -5.099], [5.08, 1.22, -5.104], [3.389, 0.015, -5.06], [1.682, 5.956, -5.067], [3.397, 4.782, -5.081], [1.694, 1.22, -5.072], [1.692, 2.393, -3.384], [0.0, 8.376, -3.384], [1.692, 7.18, -3.384], [0.0, 3.59, -3.384], [5.077, 2.393, -3.384], [3.384, 8.376, -3.384], [5.077, 7.18, -3.384], [3.384, 3.59, -3.384], [3.384, 4.786, -1.692], [1.692, 1.197, -1.692], [3.384, 0.0, -1.692], [1.692, 5.983, -1.692], [0.0, 4.786, -1.692], [5.077, 1.197, -1.692], [0.0, 0.0, -1.692], [5.077, 5.983, -1.692], [5.077, 7.18, 0.0], [3.384, 3.59, 0.0], [5.077, 2.393, 0.0], [3.384, 8.376, 0.0], [1.692, 7.18, 0.0], [0.0, 3.59, 0.0], [1.692, 2.393, 0.0], [0.0, 8.376, 0.0], [0.0, 0.0, 1.692], [5.077, 5.983, 1.692], [0.0, 4.786, 1.692], [5.077, 1.197, 1.692], [3.384, 0.0, 1.692], [1.692, 5.983, 1.692], [3.384, 4.786, 1.692], [1.692, 1.197, 1.692], [1.692, 2.393, 3.384], [0.0, 8.376, 3.384], [1.692, 7.18, 3.384], [0.0, 3.59, 3.384], [5.077, 2.393, 3.384], [3.384, 8.376, 3.384], [5.077, 7.18, 3.384], [3.384, 3.59, 3.384], [3.39, 4.795, 5.064], [1.682, 1.181, 5.066], [3.388, -0.001, 5.076], [1.691, 5.992, 5.078], [0.0, 4.781, 5.083], [5.074, 1.2, 5.083], [-0.015, -0.007, 5.083], [5.084, 5.992, 5.089], [3.382, 3.575, 6.719], [1.692, 7.213, 6.752], [1.698, 2.39, 6.734], [3.389, 8.382, 6.772], [6.758, 3.579, 6.774], [0.002, 8.402, 6.808], [5.076, 2.368, 6.796], [5.055, 7.157, 6.816], [1.645, 6.031, 8.433], [6.724, 4.825, 8.426], [3.464, 0.023, 8.444], [3.231, 4.697, 8.428], [1.807, 1.254, 8.454], [-0.004, 0.085, 8.508], [4.981, 5.91, 8.54], [5.088, 1.295, 8.581], [2.61, 3.295, 9.92], [1.686, 7.127, 10.178], [5.053, 7.112, 10.202], [3.376, 8.396, 10.204], [6.749, 8.387, 10.201], [0.246, 3.927, 10.203], [0.02, 6.416, 12.225], [3.374, 6.508, 12.364], [5.032, 1.643, 12.771], [6.667, 3.224, 12.753], [1.627, 1.634, 12.798], [4.98, 4.814, 12.797], [3.32, 3.27, 12.764], [6.726, 9.586, 12.8], [3.343, 0.057, 12.8], [1.735, 4.856, 12.864], [1.661, 8.061, 12.937], [5.042, 8.071, 12.94], [1.644, 4.887, 15.024], [5.037, 4.885, 15.023], [5.042, 7.987, 15.066], [1.646, 7.99, 15.07], [3.336, 3.267, 14.982], [1.64, 1.658, 15.074], [5.031, 1.66, 15.079], [6.724, 3.272, 14.991], [3.342, 0.042, 15.016], [6.728, 0.036, 15.018], [3.349, 6.442, 15.02], [6.728, 6.434, 15.038], [5.038, 8.028, 17.373], [5.037, 4.847, 17.338], [5.036, 1.652, 17.351], [1.653, 8.029, 17.38], [1.654, 4.846, 17.35], [1.652, 1.652, 17.363], [6.727, 6.43, 17.394], [6.725, 3.243, 17.345], [6.728, 0.064, 17.364], [3.345, 6.433, 17.389], [3.342, 3.243, 17.341], [3.342, 0.066, 17.365], [3.342, 6.436, 19.642], [3.346, 3.246, 19.626], [3.348, 0.057, 19.648], [6.73, 6.437, 19.646], [6.73, 3.246, 19.625], [6.729, 0.058, 19.641], [5.032, 4.849, 19.64], [5.034, 1.649, 19.607], [5.03, 8.031, 19.663], [1.651, 4.848, 19.649], [1.657, 1.649, 19.638], [1.652, 8.029, 19.668]]}, "structure_relaxed_in_r2scan": {"lattice_angstrom": [[6.769, 0.0, 0.0], [0.0, 9.573, 0.0], [-1.644, -0.006, 37.105]], "species": ["N", "N", "N", "N", "N", "Zr", "Zr", "N", "Zr", "Zr", "Zr", "Zr", "N", "N", "N", "Zr", "Zr", "Zr", "Zr", "Zr", "N", "N", "N", "Zr", "As", "As", "As", "As", "As", "B", "As", "As", "As", "B", "B", "B", "As", "B", "As", "As", "As", "B", "B", "B", "As", "B", "As", "B", "As", "B", "As", "B", "As", "B", "As", "B", "As", "B", "As", "B", "As", "B", "As", "B", "As", "B", "As", "B", "As", "B", "As", "B", "As", "B", "As", "B", "As", "B", "As", "B", "As", "B", "As", "B", "As", "B", "As", "B", "As", "B", "As", "B", "As", "B", "As", "B", "As", "B", "As", "B", "As", "As", "B", "B", "As", "As", "As", "B", "B", "As", "B", "B", "B", "As", "B", "As", "As", "As", "B", "B", "As", "As", "As", "Zr", "Zr", "N", "Zr", "N", "N", "Zr", "Zr", "Zr", "N", "N", "N", "Zr", "Zr", "Zr", "Zr", "N", "Zr", "Zr", "N", "N", "N", "N", "N", "N", "N", "N", "N", "N", "N", "Zr", "Zr", "Zr", "Zr", "Zr", "Zr", "N", "N", "N", "N", "N", "N", "Zr", "Zr", "Zr", "Zr", "Zr", "Zr"], "cartesian_positions_angstrom": [[6.682, 1.654, -15.206], [3.288, 4.831, -15.145], [6.674, 4.847, -15.128], [3.307, 1.656, -15.14], [6.679, 8.046, -15.134], [1.58, 3.235, -15.19], [4.971, 6.448, -15.197], [3.293, 8.052, -15.11], [1.601, 6.456, -15.192], [5.026, 3.234, -15.188], [1.584, 0.074, -15.177], [5.016, 0.071, -15.181], [1.564, 3.289, -13.032], [1.642, 0.11, -13.035], [5.018, 3.185, -13.043], [3.282, 4.875, -12.916], [3.388, 1.599, -12.898], [6.672, 4.877, -12.885], [3.281, 7.981, -12.865], [6.631, 8.085, -12.868], [1.593, 6.424, -12.918], [4.996, 0.1, -12.922], [4.98, 6.464, -12.918], [0.071, 1.726, -12.354], [2.113, 2.146, -10.429], [6.135, 3.636, -10.289], [0.29, 8.778, -10.294], [3.607, 4.102, -10.28], [2.651, 8.084, -9.969], [6.67, 4.841, -8.604], [4.992, 1.109, -8.542], [1.736, 6.04, -8.495], [5.071, 6.18, -8.552], [6.734, 0.04, -8.455], [3.443, 4.916, -8.413], [3.293, 9.408, -8.406], [1.715, 1.131, -8.291], [5.055, 2.367, -6.852], [6.758, 3.614, -6.849], [3.405, 3.623, -6.796], [6.765, 8.373, -6.76], [1.672, 7.152, -6.742], [5.091, 7.171, -6.742], [1.706, 2.456, -6.749], [3.384, 8.317, -6.693], [0.005, 0.014, -5.084], [5.086, 5.976, -5.069], [-0.012, 4.764, -5.098], [5.079, 1.208, -5.098], [3.383, 0.01, -5.069], [1.681, 5.955, -5.069], [3.395, 4.786, -5.082], [1.692, 1.216, -5.069], [1.692, 2.393, -3.384], [0.0, 8.376, -3.384], [1.692, 7.18, -3.384], [0.0, 3.59, -3.384], [5.077, 2.393, -3.384], [3.384, 8.376, -3.384], [5.077, 7.18, -3.384], [3.384, 3.59, -3.384], [3.384, 4.786, -1.692], [1.692, 1.197, -1.692], [3.384, 0.0, -1.692], [1.692, 5.983, -1.692], [0.0, 4.786, -1.692], [5.077, 1.197, -1.692], [0.0, 0.0, -1.692], [5.077, 5.983, -1.692], [5.077, 7.18, 0.0], [3.384, 3.59, 0.0], [5.077, 2.393, 0.0], [3.384, 8.376, 0.0], [1.692, 7.18, 0.0], [0.0, 3.59, 0.0], [1.692, 2.393, 0.0], [0.0, 8.376, 0.0], [0.0, 0.0, 1.692], [5.077, 5.983, 1.692], [0.0, 4.786, 1.692], [5.077, 1.197, 1.692], [3.384, 0.0, 1.692], [1.692, 5.983, 1.692], [3.384, 4.786, 1.692], [1.692, 1.197, 1.692], [1.692, 2.393, 3.384], [0.0, 8.376, 3.384], [1.692, 7.18, 3.384], [0.0, 3.59, 3.384], [5.077, 2.393, 3.384], [3.384, 8.376, 3.384], [5.077, 7.18, 3.384], [3.384, 3.59, 3.384], [3.382, 4.793, 5.069], [1.685, 1.18, 5.072], [3.39, 0.004, 5.076], [1.687, 5.99, 5.076], [-0.002, 4.782, 5.083], [5.073, 1.201, 5.089], [-0.016, -0.004, 5.085], [5.079, 5.989, 5.092], [3.373, 3.575, 6.733], [1.692, 7.215, 6.749], [1.691, 2.383, 6.747], [3.386, 8.386, 6.773], [6.753, 3.571, 6.776], [-0.004, 8.397, 6.808], [5.067, 2.367, 6.802], [5.048, 7.164, 6.817], [1.649, 6.027, 8.417], [6.735, 4.83, 8.418], [3.45, 0.023, 8.445], [3.242, 4.709, 8.446], [1.785, 1.233, 8.468], [-0.012, 0.085, 8.5], [4.99, 5.913, 8.531], [5.075, 1.288, 8.612], [2.639, 3.351, 9.956], [1.674, 7.1, 10.174], [5.05, 7.093, 10.214], [3.362, 8.373, 10.206], [6.745, 8.37, 10.204], [0.249, 3.93, 10.21], [0.038, 6.419, 12.189], [3.399, 6.5, 12.324], [5.041, 1.64, 12.779], [6.689, 3.245, 12.748], [1.636, 1.628, 12.784], [5.002, 4.844, 12.813], [3.332, 3.252, 12.75], [6.734, 9.609, 12.762], [3.344, 0.071, 12.768], [1.732, 4.88, 12.865], [1.662, 8.044, 12.924], [5.049, 8.057, 12.929], [1.66, 4.869, 14.996], [5.034, 4.862, 15.002], [5.045, 7.999, 15.028], [1.659, 8.0, 15.031], [3.344, 3.277, 14.985], [1.658, 1.664, 15.056], [5.025, 1.664, 15.064], [6.726, 3.259, 15.002], [3.347, 0.036, 15.007], [6.729, 0.041, 15.003], [3.356, 6.436, 15.037], [6.733, 6.436, 15.073], [5.04, 8.023, 17.357], [5.039, 4.86, 17.338], [5.044, 1.645, 17.338], [1.652, 8.023, 17.362], [1.654, 4.855, 17.346], [1.647, 1.645, 17.375], [6.732, 6.427, 17.396], [6.733, 3.235, 17.313], [6.737, 0.066, 17.337], [3.348, 6.437, 17.393], [3.337, 3.233, 17.314], [3.343, 0.074, 17.329], [3.345, 6.435, 19.627], [3.345, 3.239, 19.604], [3.352, 0.061, 19.616], [6.726, 6.433, 19.628], [6.73, 3.239, 19.602], [6.727, 0.068, 19.616], [5.03, 4.854, 19.638], [5.041, 1.648, 19.581], [5.035, 8.021, 19.653], [1.656, 4.856, 19.655], [1.652, 1.65, 19.628], [1.649, 8.014, 19.665]]}}], "notes_on_the_results": {"notes": ["in cell 2 the two interfaces together are rich in the semiconductor's anions, as the search could choose among a face's endings and add atoms; a real contact with fewer to draw on could have another barrier", "at hole barriers under 0.23 eV the Fermi level is inside r²SCAN's own valence band, whose holes may hold the barrier up", "the search could add or remove atoms at the chemical potentials given, as if from a reservoir, and the interface energy includes what that gained; had the two crystals been their only source, with pure elements left over, the same cells would give 1.63 J/m², or less if those elements reacted in turn"]}, "run_times": ["structure search with the learned potential PET-MAD, 4 runs (76 to 171 atoms): 419 to 879 s each on 16 vCPUs (AMD EPYC).", "r²SCAN relaxation in our DFT code, 2 runs (76 to 171 atoms): 28 to 126 s each on 16 vCPUs (AMD EPYC).", "r²SCAN single point in our DFT code (76 atoms): 198 s on 16 vCPUs (Intel Xeon).", "r²SCAN single point in our DFT code (171 atoms): 274 s on 16 vCPUs (Intel Xeon)."]}